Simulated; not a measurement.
{"conductor": "Ta (bcc)", "space_group": "Im-3m (229)", "shape": "a free-standing (110) film", "atoms_in_the_bare_cut's_repeat": "Ta17", "nominal_thickness_nm_at_r²SCAN's_lattice": 3.98, "series": ["The (110) films of Ta (bcc)"], "about": "The ballistic conductance counts the channels that are open along the current, with the atoms at rest. It's the most that this perfect periodic structure could pass, with ideal contacts, and isn't a resistivity: a real line conducts far less once it's longer than a mean free path, and roughness can scatter its surface's states most.", "method": "Plane-wave PAW DFT in VASP, in r²SCAN, PBEsol, RPBE and PBEsol+SOC, at 450 eV, with the datasets Ta_pv, about 15 Å of vacuum and no dipole correction. The structure is r²SCAN's, and in PBEsol and RPBE it's scaled evenly to that method's own bulk volume, without being relaxed again. PBEsol+SOC adds spin–orbit coupling to PBEsol's converged potential, without further self-consistency. The self-consistent run, which gives the work function, has a Gaussian smearing of 0.06 eV, and k-points that span 60 Å or more. In its fixed potential we took the bands and their slopes at 280 k-points in r²SCAN. Our own script then continued each level linearly across its cell of that mesh, found the chemical potential at 300 K, and averaged the number of open channels over the electrons' energies. The bulk's values are calculated likewise, along the same direction. The nominal thickness is that of a layer that holds the conductor's atoms at the bulk's mean volume for an atom. The excess energy is at 0 K, over as much of the bulk crystal as its atoms make. 1 fΩ m² is 10⁻¹⁵ Ω m², and one quantum is 77.5 µS.", "structure_found_by": "It's a flat cut through the crystal. It keeps r²SCAN's bulk lattice along its plane, in the shortest repeat. PBEsol relaxed all its atoms, both as cut and from a shaken start with no symmetry. The shaken one ended no lower, to within 6 meV, so r²SCAN then relaxed the other. Longer repeats and other packings weren't searched, so it needn't be the lowest form, and a real film might reconstruct or break up. r²SCAN's relaxation has 0.1 eV of smearing, and k-points that span 40 Å or more. With those it also tried a start with parallel moments and one with mixed signs. No moment of 0.1 μB stayed that lowers the cell by 3 meV, so the final runs start with no spin.", "tests": "Our sums gave free electrons' exact conductance within 1% in one, two and three dimensions, but they can miscount at a node or a small gap, usually upwards, unless the mesh there is very fine. Several metals' bulk conductances are within about 1% of those that a second code, our DFT code, gave by another method, and CoSi's and CuAl2's within 3%. A finer mesh moved most tested bulks' by at most about 1%. In seven films, of Cu, Ru, Mo, NiAl, MoP, CoSi and NbAs, a cutoff of 600 eV, 5 Å more vacuum, denser k-points or a finer mesh for the bands moved r²SCAN's conductance by at most 1.1%, its excess energy by 0.4% and its work function by 0.03 eV (0.7%). ", "lab_check": "The conductance hasn't been checked against measurements. The work functions missed our check, on 24 clean faces of ten elements, in films of 1.5 nm or more, against Derry, Kern and Worth's recommended values (as arXiv:1902.07811 quotes them). On average r²SCAN's were 0.28 eV (5.9%) off, PBEsol's 0.20 eV (4.2%) and RPBE's 0.41 eV (8.7%), mostly too low, where our mark was 5%. Their changes between faces were 38 to 43% off, against a mark of 35%, though about 89% had the right sign.", "results": {"r²SCAN": {"ballistic_conductance_along": {"[1-1-1]": {"in_quanta_of_2e2_over_h_per_nm_of_width": 71.3, "per_area_of_the_cross_section_per_fOhm_m2": 1.39, "the_bulk's_per_fOhm_m2": 1.71, "over_the_bulk's": 0.815, "quanta_with_the_chemical_potential_shifted_by_eV": {"-0.2": 79.5, "-0.1": 76.8, "+0.1": 68.3, "+0.2": 65.0}, "conductivity_over_the_bulk's_if_all_states_had_one_lifetime": 0.687}, "[001]": {"in_quanta_of_2e2_over_h_per_nm_of_width": 84.8, "per_area_of_the_cross_section_per_fOhm_m2": 1.65, "the_bulk's_per_fOhm_m2": 1.76, "over_the_bulk's": 0.938, "quanta_with_the_chemical_potential_shifted_by_eV": {"-0.2": 92.7, "-0.1": 89.6, "+0.1": 81.2, "+0.2": 76.2}, "conductivity_over_the_bulk's_if_all_states_had_one_lifetime": 0.871}}, "density_of_states_at_the_chemical_potential_per_eV_and_atom_of_the_conductor": 1.19, "the_bulk's_density_of_states": 1.22, "work_function_eV": 4.84, "excess_energy_eV_per_atom": 0.145, "excess_energy_per_nominal_surface_J_m2": 2.54}, "PBEsol": {"lengths_scaled_by": 0.992, "ballistic_conductance_along": {"[1-1-1]": {"in_quanta_of_2e2_over_h_per_nm_of_width": 74.0, "per_area_of_the_cross_section_per_fOhm_m2": 1.45, "the_bulk's_per_fOhm_m2": 1.8, "over_the_bulk's": 0.807, "quanta_with_the_chemical_potential_shifted_by_eV": {"-0.2": 82.4, "-0.1": 78.1, "+0.1": 69.2, "+0.2": 66.4}, "conductivity_over_the_bulk's_if_all_states_had_one_lifetime": 0.676}, "[001]": {"in_quanta_of_2e2_over_h_per_nm_of_width": 88.2, "per_area_of_the_cross_section_per_fOhm_m2": 1.73, "the_bulk's_per_fOhm_m2": 1.85, "over_the_bulk's": 0.936, "quanta_with_the_chemical_potential_shifted_by_eV": {"-0.2": 96.8, "-0.1": 92.4, "+0.1": 82.3, "+0.2": 77.7}, "conductivity_over_the_bulk's_if_all_states_had_one_lifetime": 0.864}}, "density_of_states_at_the_chemical_potential_per_eV_and_atom_of_the_conductor": 1.27, "the_bulk's_density_of_states": 1.26, "work_function_eV": 4.83, "excess_energy_eV_per_atom": 0.145, "excess_energy_per_nominal_surface_J_m2": 2.59}, "RPBE": {"lengths_scaled_by": 1.0092, "ballistic_conductance_along": {"[1-1-1]": {"in_quanta_of_2e2_over_h_per_nm_of_width": 71.0, "per_area_of_the_cross_section_per_fOhm_m2": 1.37, "the_bulk's_per_fOhm_m2": 1.69, "over_the_bulk's": 0.811, "quanta_with_the_chemical_potential_shifted_by_eV": {"-0.2": 78.7, "-0.1": 76.7, "+0.1": 67.4, "+0.2": 63.6}, "conductivity_over_the_bulk's_if_all_states_had_one_lifetime": 0.683}, "[001]": {"in_quanta_of_2e2_over_h_per_nm_of_width": 84.3, "per_area_of_the_cross_section_per_fOhm_m2": 1.63, "the_bulk's_per_fOhm_m2": 1.74, "over_the_bulk's": 0.934, "quanta_with_the_chemical_potential_shifted_by_eV": {"-0.2": 92.4, "-0.1": 90.1, "+0.1": 80.5, "+0.2": 74.9}, "conductivity_over_the_bulk's_if_all_states_had_one_lifetime": 0.865}}, "density_of_states_at_the_chemical_potential_per_eV_and_atom_of_the_conductor": 1.3, "the_bulk's_density_of_states": 1.33, "work_function_eV": 4.61, "excess_energy_eV_per_atom": 0.128, "excess_energy_per_nominal_surface_J_m2": 2.22}, "PBEsol+SOC": {"lengths_scaled_by": 0.992, "ballistic_conductance_along": {"[1-1-1]": {"in_quanta_of_2e2_over_h_per_nm_of_width": 72.7, "per_area_of_the_cross_section_per_fOhm_m2": 1.43, "the_bulk's_per_fOhm_m2": 1.81, "over_the_bulk's": 0.787, "quanta_with_the_chemical_potential_shifted_by_eV": {"-0.2": 80.5, "-0.1": 76.9, "+0.1": 67.8, "+0.2": 64.5}, "conductivity_over_the_bulk's_if_all_states_had_one_lifetime": 0.646}, "[001]": {"in_quanta_of_2e2_over_h_per_nm_of_width": 88.6, "per_area_of_the_cross_section_per_fOhm_m2": 1.74, "the_bulk's_per_fOhm_m2": 1.86, "over_the_bulk's": 0.934, "quanta_with_the_chemical_potential_shifted_by_eV": {"-0.2": 96.7, "-0.1": 92.5, "+0.1": 81.8, "+0.2": 76.9}, "conductivity_over_the_bulk's_if_all_states_had_one_lifetime": 0.851}}, "density_of_states_at_the_chemical_potential_per_eV_and_atom_of_the_conductor": 1.31, "the_bulk's_density_of_states": 1.3}}, "agreement_on_the_conductance_per_area": {"[1-1-1]": {"range_across_methods_as_percent_of_their_mean": 6, "it_is": "below the bulk's in every method"}, "[001]": {"range_across_methods_as_percent_of_their_mean": 7, "it_is": "below the bulk's in every method"}}, "inside_the_film": {"about": "In r²SCAN. The shares of the conductance along [1-1-1] weigh each state by its projections on the atoms' spheres, which favour d orbitals.", "layers": 17, "spacings_of_the_top_layers_in_the_bulk_and_here_A": [[2.34, 2.231], [2.34, 2.34], [2.34, 2.338]], "percent_of_the_conductance_by_layer_from_the_top": [["Ta", 5.8], ["Ta", 4.6], ["Ta", 5.8], ["Ta", 6.0], ["Ta", 6.1], ["Ta", 6.2], ["Ta", 6.2], ["Ta", 6.2], ["Ta", 6.1], ["Ta", 6.2], ["Ta", 6.2], ["Ta", 6.2], ["Ta", 6.1], ["Ta", 6.0], ["Ta", 5.8], ["Ta", 4.6], ["Ta", 5.8]], "surface_states": {"about": "States with over three quarters of their weight within 5 Å of the outermost atoms. We haven't tested which of them are topological.", "percent_of_the_conductance": 2, "percent_of_the_atoms_that_lie_there": 35}}, "structure_in_r²SCAN": {"repeat_A": [[2.8655, 0.0, 0.0], [-0.9551, 2.7016, 0.0]], "currents'_directions": {"[1-1-1]": [1.0, 0.0, 0.0], "[001]": [0.577, 0.816, 0.0]}, "atoms_A": [["Ta", 0.0, 0.0, 7.598], ["Ta", 0.955, 1.351, 9.829], ["Ta", 0.0, 0.0, 12.169], ["Ta", 0.955, 1.351, 14.507], ["Ta", 0.0, 0.0, 16.849], ["Ta", 0.955, 1.351, 19.185], ["Ta", 0.0, 0.0, 21.525], ["Ta", 0.955, 1.351, 23.86], ["Ta", 0.0, 0.0, 26.2], ["Ta", 0.955, 1.351, 28.54], ["Ta", 0.0, 0.0, 30.875], ["Ta", 0.955, 1.351, 33.215], ["Ta", 0.0, 0.0, 35.551], ["Ta", 0.955, 1.351, 37.893], ["Ta", 0.0, 0.0, 40.231], ["Ta", 0.955, 1.351, 42.571], ["Ta", 0.0, 0.0, 44.802]]}, "run_times": ["r²SCAN relaxation of a bulk crystal, in VASP, 2 runs (1 atoms): 11 to 31 s each on 16 vCPUs (AMD EPYC, Intel Xeon).", "r²SCAN bands of a bulk crystal, in VASP (1 atoms): 319 s on 16 vCPUs (Intel Xeon).", "PBEsol relaxation of a bulk crystal, in VASP, 2 runs (1 atoms): 5 to 12 s each on 16 vCPUs (AMD EPYC, Intel Xeon).", "PBEsol bands of a bulk crystal, in VASP (1 atoms): 77 s on 16 vCPUs (AMD EPYC).", "RPBE relaxation of a bulk crystal, in VASP, 2 runs (1 atoms): 8 to 14 s each on 16 vCPUs (AMD EPYC).", "RPBE bands of a bulk crystal, in VASP (1 atoms): 88 s on 16 vCPUs (AMD EPYC).", "PBEsol bands with spin–orbit coupling of a bulk crystal, in VASP (1 atoms): 309 s on 16 vCPUs (Intel Xeon).", "PBEsol relaxation of a film, in VASP, 2 runs (17 atoms): 2,964 to 4,201 s each on 16 vCPUs (AMD EPYC).", "r²SCAN relaxation of a film, in VASP (17 atoms): 12,295 s on 16 vCPUs (AMD EPYC).", "r²SCAN single point of a film, in VASP, 2 runs (17 atoms): 11,306 to 15,371 s each on 16 vCPUs (AMD EPYC).", "r²SCAN bands of a film, in VASP (17 atoms): 5,285 s on 16 vCPUs (AMD EPYC).", "r²SCAN single point of a bulk crystal, in VASP (1 atoms): 79 s on 16 vCPUs (AMD EPYC).", "PBEsol bands of a film, in VASP (17 atoms): 3,952 s on 16 vCPUs (AMD EPYC).", "PBEsol single point of a bulk crystal, in VASP (1 atoms): 53 s on 16 vCPUs (AMD EPYC).", "RPBE bands of a film, in VASP (17 atoms): 3,039 s on 16 vCPUs (Intel Xeon).", "RPBE single point of a bulk crystal, in VASP (1 atoms): 39 s on 16 vCPUs (AMD EPYC).", "PBEsol bands with spin–orbit coupling of a film, in VASP (17 atoms): 10,018 s on 16 vCPUs (AMD EPYC)."]}